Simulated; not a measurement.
{"formula": "Ca2Rh4AgSb3", "space_group": "P-4m2", "property": "orbital make-up of the electronic states", "method": {"name": "r²SCAN, with Löwdin's projections of the states", "program": "our DFT code", "known_error": "In our tests on 61 crystals, our DFT code and VASP agreed within 0.05 eV on a centre and 1 point on a share nine times in ten, but another choice of orbitals often changes a share by 10 to 60% of itself, and typically moves a centre by 0.1 eV, or by 0.3 for an early metal's d and 0.7 for a metal's p."}, "notes": ["Our DFT code projects the states on free atoms' orbitals, made orthogonal by Löwdin's method, and our own script averages over energy, so counts and shares are approximate.", "A shell's centre is the mean energy of the middle 80% of its filled states, over all its element's atoms, and its marks are the means around their 10% and 90% points. Its count includes its share of the bonds, so a formally empty shell has one too.", "Energies are from the Fermi level, and states are counted down to −12 eV, or −17 for Sb 5s and Sb 5p. A shell may have gaps between its marks, so its centre is a mean and needn't be a level. Weight in a distant band can pull a mark far out, and the centre too.", "Densities of states are of both spins, and are converged to about 5%, except beside narrow peaks and in dips. Those at the Fermi level are averaged over about 0.1 eV, so beside a steep edge they take in its tail.", "The rest of the states lies in shells that aren't named, such as most elements' outer s, or in no orbital, as between the atoms. Most metals' empty p shells aren't projected on, so their neighbours' counts and shares take in part of that weight.", "The empty d shell of Ca is projected on for the shares, and not for the counts.", "The d shell of Ca is wide enough to take in part of the neighbours' states, so its weight at the Fermi level can be too high.", "These states are calculated without spin–orbit coupling, which would split Sb 5p."], "values": {"filled_shells": {"Rh 4d": {"electrons_per_atom": 8.6, "centre_eV": -2.46, "lower_mark_eV": -4.6, "upper_mark_eV": -1.0}, "Ag 4d": {"electrons_per_atom": 9.8, "centre_eV": -4.95, "lower_mark_eV": -5.7, "upper_mark_eV": -2.8}, "Sb 5s": {"electrons_per_atom": 1.6, "centre_eV": -10.29, "lower_mark_eV": -10.9, "upper_mark_eV": -5.8}, "Sb 5p": {"electrons_per_atom": 3.6, "centre_eV": -3.91, "lower_mark_eV": -5.6, "upper_mark_eV": -0.9}}, "states_at_the_fermi_level_per_eV_per_atom": 0.56, "mean_states_per_eV_per_atom_in_ranges_from_the_fermi_level": {"−1.5 to 0 eV": 0.67, "−0.3 to 0 eV": 0.52, "0 to 0.3 eV": 0.5, "0 to 1.5 eV": 0.5}, "shares_at_the_fermi_level_percent": {"Rh 4d": 44, "Sb 5p": 30, "Ca 3d": 12, "Sb 5s": 2, "Ag 4d": 2, "the rest": 10}, "states_at_the_fermi_level_per_eV_per_atom_of_its_element": {"Ca 3d": 0.34, "Rh 4d": 0.61, "Ag 4d": 0.097, "Sb 5s": 0.039, "Sb 5p": 0.55}}, "structure": {"cell": {"a": 4.308, "c": 11.105}, "sites": [["Ca", "2g", 0, 0.5, 0.2601], ["Rh", "1a", 0, 0, 0], ["Rh", "1b", 0.5, 0.5, 0], ["Rh", "2g", 0, 0.5, 0.6404], ["Ag", "1c", 0.5, 0.5, 0.5], ["Sb", "1d", 0, 0, 0.5], ["Sb", "2g", 0, 0.5, 0.8672]], "relaxed_in": "r²SCAN", "starting_structure": "a calculated one from the Alexandria database"}, "ground_state": {"method": "r²SCAN", "program": "our DFT code", "energy_above_hull_meV_per_atom": 62, "magnetic_order": "none"}, "notes_on_the_results": {"notes": ["Within 1.5 eV of the Fermi level the density of states, per eV and atom and averaged over about 0.1 eV, is highest (1.62) at the lower end of that range. Within 1.5 eV of the Fermi level it is lowest (0.35) at the upper end of that range."]}, "run_times": {"this_property": ["Our DFT code, r²SCAN single point with density of states, 2 runs (10 atoms, 256 k-points, 1,350-point k-mesh for the density of states): 36 to 39 s each on 16 vCPUs (AMD EPYC).", "Of these, the runs added for the analysis of the shells (methods run: r²SCAN) used 10 vCPU-minutes.", "Of these, the runs added for the analysis of the Fermi level (methods run: r²SCAN) used 9.6 vCPU-minutes.", "A calculation may also rest on runs that weren't added for it."]}}